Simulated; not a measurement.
{"formula": "YRh4Ag", "space_group": "F-43m", "property": "plasma frequency and Fermi velocity", "method": {"name": "r²SCAN", "program": "The DFT code and BoltzTraP2 26.3.1", "known_error": "In our tests on 28 metals, its plasma frequencies missed the measured ones by 13% in the median and were mostly too high, most of all in the magnets Fe and FeSn, at 1.7 and 2.6 times the measured."}, "notes": ["BoltzTraP2 interpolated the bands from 84 irreducible k-points. The sums over the Fermi surface are at 300 K, without spin–orbit coupling. The plasma frequency is Drude's, unscreened. All electrons are taken to have one mean free path λ, which isn't calculated. Correlations that make electrons heavier are left out."], "caution": "The crystal's structure or ground state is in some doubt; see the notes after the results.", "structure": {"cell": {"a": 7.368}, "sites": [["Y", "4a", 0, 0, 0], ["Rh", "16e", 0.6245, 0.6245, 0.6245], ["Ag", "4c", 0.25, 0.25, 0.25]], "relaxed_in": "r²SCAN", "starting_structure": "a calculated one from the Alexandria database"}, "values": {"plasma_frequency_eV": 4.62, "rms_fermi_velocity_1e5_m_per_s": 3.46, "resistivity_times_mean_free_path_1e-16_ohm_m2": 8.94}, "ground_state": {"method": "r²SCAN", "program": "dft", "energy_above_hull_meV_per_atom": 81, "magnetic_order": "none", "kind_of_order_is_decided_in_this_method": false}, "notes_on_the_results": {"notes": ["On their own k-mesh, these sums have 1.13 states per eV and atom at the Fermi level.", "The remaining notes are on the crystal's structure and ground state.", "The magnetic order is undecided, since the lowest states are too close to rank with confidence."]}, "run_times": {"this_property": ["r²SCAN single point with band energies, 3 runs (6 atoms, 432 k-points): from 12 s (bands at 35 k-points) to 53 s (bands at 320 k-points) on 4 vCPUs (Intel Xeon), summing to 82 s.", "BoltzTraP2, band interpolation and Boltzmann transport, 2 runs (6 atoms, 9 bands): 7 s (35 irreducible k-points) and 7 s (84 irreducible k-points) on 4 vCPUs (AMD EPYC).", "Together these used 6.4 vCPU-minutes."]}}